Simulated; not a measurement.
{"formula": "In5SnSb3Te", "space_group": "P1", "property": "Raman spectrum", "method": {"name": "harmonic modes at Γ, from force constants by displacements in r²SCAN+rVV10, and Born charges and Raman tensors by perturbation theory in r²SCAN, with Placzek's formula for a powder's areas at 532 nm and 300 K, off resonance", "program": "The DFT code, with our own scripts for the modes, their symmetries and their areas", "known_error": "In our tests on 40 insulators, half of 110 measured Raman lines were met within 1.4%, and nine in ten within 7%."}, "notes": ["Those differ slightly, which adds to the error of any difference between the runs, and can by itself fail a check.", "Strongest means of largest area. Widths aren't calculated, and a narrow line may stand taller.", "Only a few kinds of bond are examined in naming a mode's motion, so it may also stretch others.", "Polar modes are given at their transverse frequencies, with only the Raman area that is scattered within about 15 cm⁻¹ of those. Their longitudinal and oblique waves scatter at other frequencies, and are left out of the lines, the total and the shares.", "Stability away from Γ wasn't calculated.", "The remaining notes are on the crystal's structure and ground state.", "Without spin–orbit coupling, a narrow gap in r²SCAN+rVV10 of a compound of Sb, Te, Hg or Tl can be too wide as well as too narrow."], "caution": "Some of these results are doubtful; see the notes after them.", "values": {"lines_allowed_by_symmetry": 27, "strongest_line_cm-1": null, "strongest_line_percent_of_area": null, "strongest_line_efficiency_1e-9_per_cm_per_sr": null, "total_efficiency_1e-9_per_cm_per_sr": null, "lines": [{"frequency_cm-1": 46, "symmetry": "A", "area_percent_of_strongest": null, "kinetic_energy_and_motion": "In 59%, Sb 21%"}, {"frequency_cm-1": 47, "symmetry": "A", "area_percent_of_strongest": null, "kinetic_energy_and_motion": "In 57%, Sb 25%, Sn 18%"}, {"frequency_cm-1": 48, "symmetry": "A", "area_percent_of_strongest": null, "kinetic_energy_and_motion": "In 59%, Sb 24%"}, {"frequency_cm-1": 48, "symmetry": "A", "area_percent_of_strongest": null, "kinetic_energy_and_motion": "In 61%, Sb 27%"}, {"frequency_cm-1": 53, "symmetry": "A", "area_percent_of_strongest": null, "kinetic_energy_and_motion": "In 56%, Sb 31%"}, {"frequency_cm-1": 55, "symmetry": "A", "area_percent_of_strongest": null, "kinetic_energy_and_motion": "In 59%, Sb 21%"}, {"frequency_cm-1": 56, "symmetry": "A", "area_percent_of_strongest": null, "kinetic_energy_and_motion": "In 59%, Sb 25%"}, {"frequency_cm-1": 56, "symmetry": "A", "area_percent_of_strongest": null, "kinetic_energy_and_motion": "In 57%, Sb 23%"}, {"frequency_cm-1": 107, "symmetry": "A", "area_percent_of_strongest": null, "kinetic_energy_and_motion": "In 69%, Sb 20%"}, {"frequency_cm-1": 110, "symmetry": "A", "area_percent_of_strongest": null, "kinetic_energy_and_motion": "Te 44%, In 24%, Sb 22%"}, {"frequency_cm-1": 112, "symmetry": "A", "area_percent_of_strongest": null, "kinetic_energy_and_motion": "Te 38%, In 27%, Sb 24%"}, {"frequency_cm-1": 114, "symmetry": "A", "area_percent_of_strongest": null, "kinetic_energy_and_motion": "Te 40%, Sb 37%, In 23%"}, {"frequency_cm-1": 131, "symmetry": "A", "area_percent_of_strongest": null, "kinetic_energy_and_motion": "In 76%, Te 22%; stretches In–Te and In–Sb"}, {"frequency_cm-1": 135, "symmetry": "A", "area_percent_of_strongest": null, "kinetic_energy_and_motion": "In 65%, Te 28%; stretches In–Te"}, {"frequency_cm-1": 138, "symmetry": "A", "area_percent_of_strongest": null, "kinetic_energy_and_motion": "Sb 51%, In 34%"}, {"frequency_cm-1": 140, "symmetry": "A", "area_percent_of_strongest": null, "kinetic_energy_and_motion": "In 61%, Te 22%; stretches In–Te"}, {"frequency_cm-1": 151, "symmetry": "A", "area_percent_of_strongest": null, "kinetic_energy_and_motion": "In 45%, Sb 44%; stretches In–Sb"}, {"frequency_cm-1": 154, "symmetry": "A", "area_percent_of_strongest": null, "kinetic_energy_and_motion": "In 52%, Sb 42%; stretches In–Sb"}, {"frequency_cm-1": 160, "symmetry": "A", "area_percent_of_strongest": null, "kinetic_energy_and_motion": "Sb 46%, In 43%; stretches In–Sb"}, {"frequency_cm-1": 170, "symmetry": "A", "area_percent_of_strongest": null, "kinetic_energy_and_motion": "Sb 55%, In 43%; stretches In–Sb"}, {"frequency_cm-1": 173, "symmetry": "A", "area_percent_of_strongest": null, "kinetic_energy_and_motion": "Sb 49%, In 48%; stretches In–Sb"}, {"frequency_cm-1": 174, "symmetry": "A", "area_percent_of_strongest": null, "kinetic_energy_and_motion": "Sb 57%, In 42%; stretches In–Sb"}, {"frequency_cm-1": 178, "symmetry": "A", "area_percent_of_strongest": null, "kinetic_energy_and_motion": "Sb 52%, In 46%; stretches In–Sb"}, {"frequency_cm-1": 180, "symmetry": "A", "area_percent_of_strongest": null, "kinetic_energy_and_motion": "Sb 56%, In 43%; stretches In–Sb"}, {"frequency_cm-1": 189, "symmetry": "A", "area_percent_of_strongest": null, "kinetic_energy_and_motion": "In 49%, Sn 36%"}, {"frequency_cm-1": 190, "symmetry": "A", "area_percent_of_strongest": null, "kinetic_energy_and_motion": "In 48%, Sn 42%"}, {"frequency_cm-1": 193, "symmetry": "A", "area_percent_of_strongest": null, "kinetic_energy_and_motion": "In 47%, Sn 43%"}], "optical_modes_by_where_symmetry_allows_them": {"Raman and infrared": "27A"}, "mean_electronic_permittivity": null}, "structure": {"cell": {"a": 6.549, "b": 8.034, "c": 8.017, "alpha": 80.25, "beta": 65.87, "gamma": 65.92}, "sites": [["In", "1a", 0, 0, 0], ["In", "1a", 0.1793, 0.4049, 0.201], ["In", "1a", 0.3926, 0.8074, 0.385], ["In", "1a", 0.602, 0.1951, 0.5753], ["In", "1a", 0.7985, 0.6151, 0.7836], ["Sn", "1a", 0.0499, 0.1037, 0.2897], ["Sb", "1a", 0.2497, 0.5044, 0.49], ["Sb", "1a", 0.4368, 0.9036, 0.6896], ["Sb", "1a", 0.8452, 0.704, 0.0877], ["Te", "1a", 0.642, 0.3071, 0.8876]], "relaxed_in": "r²SCAN+rVV10", "starting_structure": "a calculated one from the Materials Project"}, "ground_state": {"method": "r²SCAN+rVV10", "program": "dft", "energy_above_hull_meV_per_atom": 10, "magnetic_order": "none"}, "notes_on_the_results": {"notes": ["In r²SCAN+rVV10 the crystal has almost no gap, so any laser would be in resonance.", "In r²SCAN+rVV10 the gap is only 0.08 eV, under our limit of 0.1 eV, below which the response to a field may not be converged.", "In r²SCAN+rVV10 the least direct gap is only 0.08 eV, under our limit of 0.7 eV, below which a response of third order depends strongly on the gap, and may not be converged. So the lines' areas, the permittivity and any longitudinal frequency are unsettled, and nothing that rests on them counts as a value.", "Its lines under 50 cm⁻¹ aren't counted among the strongest, in the shares or in the efficiencies. They lie close to the laser's own line, and their areas go nearly as the inverse square of an unsure frequency. As calculated, and in percent of the strongest line above 50 cm⁻¹, those areas are 23 at 46, 21 at 47, 8 at 48 and 17 at 48 cm⁻¹.", "By the unsettled areas, the line of largest area above 50 cm⁻¹, at 190 cm⁻¹ and of symmetry A, has an efficiency of 132655 × 10⁻⁹ per cm and steradian, and 17% of the area of all the transverse lines above 50 cm⁻¹. Together, they have 792525 × 10⁻⁹ per cm and steradian.", "The line at 189 cm⁻¹ is 86% as strong as the strongest, so a small error could make them change places.", "A spectrum might not resolve the strongest and the line at 188.8 cm⁻¹. As one line, they would have an efficiency of 247260 × 10⁻⁹ per cm and steradian, but only vibrations that symmetry makes equal count as one line here.", "In the vibration at 190 cm⁻¹, with the largest move of an atom taken as 0.1 Å, the first-order changes of length include −0.15 to +0.16 Å for In–Sn (2.77 to 2.78 Å long), −0.08 to +0.05 Å for In–Sb (2.82 to 2.84 Å long, and changing most at 2.83) and −0.02 to +0.01 Å for In–Te (2.92 to 2.94 Å long).", "For the three strongest lines above 50 cm⁻¹ by the unsettled areas, the sites with at least 15% of the kinetic energy are: Sn (42%), In4 (25%) and In3 (21%) in the A line at 190 cm⁻¹; Sn (36%) and In1 (21%) in the A line at 189 cm⁻¹; Sn (43%), In2 (29%) and In1 (15%) in the A line at 193 cm⁻¹. An element's sites are numbered in the structure's order.", "With a least direct gap of only 0.08 eV in r²SCAN+rVV10, the Raman strengths are rough, and in our test a gap of 1.2 eV gave ZnO the wrong strongest line. They grow fast as a gap narrows, so any error in the gap shows in them, and a laser of 2.33 eV that is near the real gap, or above it, gives other strengths, by resonance.", "Spin–orbit coupling, which this spectrum leaves out, closes the crystal's calculated gap, and if it closes the real one these values don't hold."]}, "run_times": {"this_property": ["r²SCAN+rVV10 finite-difference Γ-point phonons with their ground state (10 atoms, 288 k-points): 43 min on 16 vCPUs (AMD EPYC).", "r²SCAN+rVV10 finite-difference Γ-point phonons with their ground state (10 atoms, 144 k-points): 6.5 min on 16 vCPUs (AMD EPYC).", "r²SCAN DFPT permittivity and Born charges with their ground state (10 atoms, 144 k-points, 504-point k-mesh for the density and further k-points of its own for the field's response): 22 s on one H100 GPU.", "r²SCAN DFPT Raman tensors and χ⁽²⁾ with their ground state (10 atoms, 36 k-points, 288-point k-mesh for the density and further k-points of its own for the field's response): 3.6 h on 16 vCPUs (AMD EPYC).", "Together these used 71 vCPU-hours and 22 s of an H100."]}}